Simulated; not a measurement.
{"formula": "TlGeIO6", "space_group": "P312", "property": "refractive index and optical absorption", "method": {"name": "r²SCAN by independent particles, moved to HSE06's gap, without excitons, local fields, phonons or spin–orbit coupling", "program": "dft", "known_error": "In our tests on 54 crystals with direct gaps over 1.2 eV, it missed the refractive index measured below the gap by 3% on average, while Abbe numbers were about a quarter too high, and absorption near the edge was often only half the measured."}, "notes": ["If p, d or f levels of Tl and I form a band edge, spin–orbit coupling mixes them, which can shrink the spread between polarisations.", "The onsets share the error of HSE06's gap. In our tests on 31 oxides and halides of Zn, Cd, Ga, In, Ge, Sn or Sb, HSE06's gap was nearly always narrower than the measured one, by 0.55 eV on average.", "In our tests on five halides of Tl or Pb, HSE06's gap with the coupling was 0.4 to 1.0 eV narrower than the measured one.", "The remaining notes are on the crystal's structure and ground state.", "The gap in r²SCAN is typically 20 to 30% too narrow, by our tests."], "structure": {"cell": {"a": 5.038, "c": 6.366}, "sites": [["Tl", "1a", 0, 0, 0], ["Ge", "1d", "1/3", "2/3", 0.5], ["I", "1f", "2/3", "1/3", 0.5], ["O", "6l", 0.3827, 0.0018, 0.6678]], "relaxed_in": "r²SCAN", "starting_structure": "a calculated one, made by putting other elements into a structure from the Materials Project or the Crystallography Open Database and relaxing it with the learned potential PET-OMat"}, "values": {"refractive_index_at_long_wavelengths": 1.91, "electronic_permittivity": 3.64, "refractive_index_at_589_nm": 1.96, "refractive_index_at_589_nm_by_polarisation": {"across c": 1.95, "along c": 1.97}, "birefringence_at_long_wavelengths": 0.004, "birefringence_at_589_nm": 0.022, "abbe_number": 22, "onset_of_direct_absorption_at_1_per_μm_eV": 3.26, "onset_above_band_gap_eV": 0.26, "onset_of_direct_absorption_at_10_per_μm_eV": 4.11, "direct_absorption_at_589_nm_per_μm": 0, "efficiency_of_an_ideal_solar_cell_0.5_μm_thick_by_direct_absorption_percent": 2.2}, "ground_state": {"method": "r²SCAN", "program": "dft", "energy_above_hull_meV_per_atom": 55, "magnetic_order": "none"}, "notes_on_the_results": {"notes": ["Every transition is moved up by 0.74 eV, which makes the least direct gap 3.23 eV, as in HSE06. The band gap in HSE06 is 3.00 eV, and without phonons nothing is absorbed between the two.", "The transition across r²SCAN's least direct gap, at A, is allowed: its Kane energy 2|p|²/m is 2.18 eV, as a mean over polarisations (0.00 across c and 6.5 along c).", "Some polarisation reaches 1 per μm at 3.23 eV, and at 3.98 eV all of them do, a spread of 0.74 eV. By axis, it is first reached at 3.98 eV across c and 3.23 eV along c.", "Up to 10 eV, the mean ε₂, smoothed by 0.1 eV, has peaks of 1.4 at 4.3 eV, 2.1 at 6.0 eV, 4.2 at 8.6 eV and 4.0 at 9.6 eV.", "Sunlight (AM1.5G) offers 1.8 mA/cm² above the band gap of 3.00 eV, of which a film 500 nm thick on a mirror, with no reflection at its front, absorbs 0.9 by direct transitions. With only the radiative loss of a perfect absorber with that gap, a film's efficiency would be 2.2%."]}, "run_times": {"this_property": ["HSE06 single point with band energies (9 atoms, 81 k-points, bands at 5 k-points): 33 s on 16 vCPUs (Intel Xeon).", "r²SCAN single point with independent-particle optics (9 atoms, 150 k-points, 75-point k-mesh for the optics, 70 bands, k·p interpolation between the k-points): 44 s on 4 vCPUs (Intel Xeon).", "r²SCAN single point with independent-particle optics (9 atoms, 150 k-points, 1 k-point for the optics, 14 empty bands): 19 s on 4 vCPUs (Intel Xeon).", "Together these used 13 vCPU-minutes."]}}